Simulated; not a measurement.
{"formula": "K2Ir(NH3)Cl5", "space_group": "Pnma", "property": "effective masses", "method": {"name": "r²SCAN without spin–orbit coupling or phonons, as the bare bands' conductivity masses, averaged over each edge's carriers at 300 K", "program": "The DFT code and BoltzTraP2 26.3.1"}, "notes": ["A carrier's mass is the harmonic mean over directions.", "The distance to the next band is the least at one k-point, among the states within 0.1 eV of the edge.", "Spin–orbit coupling on its heavy atoms can change the masses markedly.", "The remaining notes are on the crystal's structure and ground state.", "In our tests on compounds of Rh, Ir, Pd, Pt or Au with oxygen or a halogen, the gap in r²SCAN was typically 30 to 50% narrower than HSE06's, which may itself be too wide.", "With spin–orbit coupling a gap in r²SCAN is usually too narrow, so it needn't be nearer the real one than the gap without."], "caution": "Some of these results are doubtful; see the notes after them.", "values": {"electron_mass_mₑ": 1.0, "electron_masses_by_direction_mₑ": {"along b": 0.71, "along a": 1.4, "along c": 1.4}, "electron_density_of_states_mass_mₑ": 1.0, "effective_density_of_conduction_states_at_300_K_per_cm3": 2.7e+19, "conduction_bottom_at": "Γ", "distance_to_the_next_conduction_band_eV": 0.0, "hole_mass_mₑ": 3.6, "hole_masses_by_direction_mₑ": {"along b": 2.2, "along a": 5.1, "along c": 5.5}, "hole_density_of_states_mass_mₑ": 7.6, "effective_density_of_valence_states_at_300_K_per_cm3": 5.3e+20, "valence_top_at": "Γ", "distance_to_the_next_valence_band_eV": 0.0}, "structure": {"cell": {"a": 13.567, "b": 9.783, "c": 7.27}, "sites": [["K", "8d", 0.1563, -0.0016, 0.119], ["Ir", "4c", 0.3889, 0.25, 0.1923], ["N", "4c", 0.0098, 0.25, 0.4753], ["H", "4c", 0.0745, 0.25, 0.4037], ["H", "8d", 0.0121, 0.1656, 0.5576], ["Cl", "4c", 0.2458, 0.25, 0.3847], ["Cl", "4c", 0.2906, 0.25, 0.9235], ["Cl", "4c", 0.4932, 0.25, 0.4542], ["Cl", "8d", 0.1089, 0.5092, 0.6919]], "relaxed_in": "r²SCAN", "starting_structure": "a calculated one from the Materials Project"}, "ground_state": {"method": "r²SCAN", "program": "dft", "energy_above_hull_meV_per_atom": 0, "magnetic_order": "none"}, "notes_on_the_results": {"notes": ["The remaining notes are on the crystal's structure and ground state.", "The ground state's band edges weren't searched for again with spin–orbit coupling, so its gap with that may be too wide."], "on_the_method": {"known_error": "We have no test on bands as narrow as its holes', whose masses depend strongly on the functional, and whose real carriers often hop as small polarons."}}, "run_times": {"this_property": ["r²SCAN single point with band energies, 6 runs (48 atoms, 12 k-points): from 11 s (bands at 20 k-points) to 2.1 min (bands at 320 k-points) on 16 vCPUs (AMD EPYC), summing to 7.5 min.", "BoltzTraP2, band interpolation and Boltzmann transport (48 atoms, 16 bands, 423 irreducible k-points): 13 s on 4 vCPUs (AMD EPYC).", "Together these used 2.0 vCPU-hours."]}}